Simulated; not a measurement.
{"material": "amorphous BeO on 4H-SiC", "family": "amorphous insulators on GaN and silicon carbide", "design": {"channel": "4H-SiC", "host": "Be", "guest": "Be", "share": 0.4, "nitrogen": 0}, "what": "one cell of amorphous BeO", "formula": "Be76O76", "method": "Quenched from the melt with the learned potential PET-MAD, which also gave the vibrations, and relaxed with its cell in r²SCAN (our DFT code). The gap with vibrations is from one snapshot, so its difference from the gap at rest is noisy. A gap is at Γ. It passes over one filled level for every 20 anions, and up to as many empty ones that are spread over fewer than ten atoms. The optical permittivity is from r²SCAN in VASP.", "check_against_measurements": {"summary": "Barriers for holes were compared with 18 photoemission values from three groups, mostly of simple oxides on GaN. A change of insulator within one group's values was 0.63 eV off, against 1.03 eV for predicting no change, but among the metal oxides alone it was hardly better than predicting no change. Barriers for electrons failed the same check (1.6 eV off, no better than no change), and oxynitrides, the interface's own dipole and the other properties are unchecked.", "properties": {"barrier for holes": {"bar": "missed, with an error in a change of 0.63 eV, where 0.5 was allowed and predicting no change gives 1.03", "least_change_taken_as_resolved": "0.65 eV"}}, "failed": {"barrier for electrons": "an error in a change of 1.63 eV, against a bar of 0.50 and 1.60 for predicting no change"}}, "known_limit": "Against 12 measured cases on GaN and SiC, ten of this method's conduction edges were within about 0.8 eV, as often high as low. MgO's was about 3 eV too low, and that of an oxide of Al and Ti 1.5 eV too high. So a change in the barrier for electrons between insulators was no better than predicting none.", "caveats": ["By our own rule, a cell is partly crystallised if its cations' strongest Bragg peak is over half a perfect crystal's. Glassy ones have 0.15 to 0.4 of it, and some lie between.", "The hybrid's gaps of these glasses can miss those of real films by about 2 eV either way. Silica's is 9.9 eV against a measured 8.9 (Afanas'ev and Stesmans, 2000), and MgO's barriers on GaN are 2.3 eV for holes and 0.1 for electrons, against a measured 1.2 and 2.8 (Supardan and colleagues, 2019)."], "quench_ps": 15.3, "partly_crystallised": false, "density_g_cm3": 2.444, "optical_permittivity_zz": 2.689, "gap_ev": {"r2scan": 5.874, "hse06": 7.022, "dielectric_dependent_pbe0": 8.994, "dielectric_dependent_pbe0_with_vibrations": 8.658}, "cations": {"Be": {"anions_around": 3.658, "median_bond_angstrom": 1.621}}, "largest_force_left_ev_angstrom": 0.043, "structure_from_learned_potential": {"lattice_angstrom": [[10.891, 0.0, 0.0], [0.0, 10.891, 0.0], [0.0, 0.0, 10.891]], "sites_fractional": [["Be", 0.8207, 0.8742, 0.911], ["Be", 0.5101, 0.4674, 0.4986], ["Be", 0.4938, 0.1227, 0.9068], ["O", 0.6793, 0.367, 0.1669], ["O", 0.4206, 0.2609, 0.9367], ["O", 0.8027, 0.2749, 0.7265], ["Be", 0.7692, 0.3069, 0.2684], ["Be", 0.0328, 0.2991, 0.5537], ["O", 0.8987, 0.3457, 0.9208], ["Be", 0.0168, 0.6839, 0.3414], ["Be", 0.0079, 0.7552, 0.6871], ["O", 0.6629, 0.6284, 0.9316], ["O", 0.467, 0.4809, 0.8573], ["O", 0.1015, 0.7617, 0.7895], ["Be", 0.7827, 0.0649, 0.5822], ["O", 0.6588, 0.348, 0.9237], ["O", 0.2775, 0.7743, 0.1574], ["Be", 0.1563, 0.1191, 0.4766], ["Be", 0.6075, 0.6972, 0.5713], ["Be", 0.2248, 0.9407, 0.5904], ["Be", 0.3026, 0.7425, 0.016], ["O", 0.5091, 0.8526, 0.1854], ["Be", 0.1052, 0.1115, 0.7072], ["Be", 0.7906, 0.8557, 0.6749], ["Be", 0.6361, 0.7536, 0.826], ["Be", 0.881, 0.7477, 0.5351], ["O", 0.7362, 0.7966, 0.2648], ["Be", 0.7546, 0.091, 0.9424], ["O", 0.7929, 0.8086, 0.032], ["Be", 0.37, 0.5193, 0.0731], ["O", 0.2452, 0.1338, 0.3642], ["Be", 0.8917, 0.5081, 0.6541], ["O", 0.9488, 0.2914, 0.4407], ["Be", 0.6562, 0.1125, 0.403], ["O", 0.4157, 0.6903, 0.3085], ["Be", 0.8959, 0.4335, 0.4267], ["Be", 0.6987, 0.4698, 0.4658], ["O", 0.036, 0.4227, 0.6306], ["Be", 0.3632, 0.3549, 0.6609], ["Be", 0.775, 0.8834, 0.1459], ["O", 0.6354, 0.0912, 0.875], ["O", 0.335, 0.6415, 0.743], ["O", 0.4092, 0.4814, 0.602], ["Be", 0.0004, 0.0685, 0.9306], ["Be", 0.1522, 0.7905, 0.2189], ["Be", 0.1695, 0.9121, 0.8441], ["O", 0.5963, 0.6388, 0.7159], ["O", 0.7405, 0.7689, 0.5589], ["O", 0.8642, 0.0074, 0.9155], ["Be", 0.7788, 0.0879, 0.1844], ["O", 0.2732, 0.8087, 0.5552], ["O", 0.8964, 0.3494, 0.1736], ["Be", 0.5372, 0.9761, 0.1069], ["O", 0.4279, 0.658, 0.0392], ["O", 0.679, 0.9603, 0.3989], ["O", 0.9558, 0.64, 0.614], ["O", 0.7303, 0.1814, 0.5233], ["Be", 0.985, 0.9344, 0.505], ["Be", 0.8602, 0.1743, 0.4323], ["O", 0.4272, 0.2358, 0.6268], ["Be", 0.8211, 0.8887, 0.3478], ["O", 0.5513, 0.8619, 0.8374], ["Be", 0.5235, 0.5988, 0.3447], ["Be", 0.1224, 0.2089, 0.0987], ["O", 0.2595, 0.3718, 0.7578], ["Be", 0.166, 0.0025, 0.0853], ["Be", 0.248, 0.7176, 0.8222], ["O", 0.3575, 0.0173, 0.5573], ["O", 0.1697, 0.7089, 0.3431], ["O", 0.9362, 0.8062, 0.4093], ["Be", 0.0559, 0.5485, 0.5343], ["O", 0.5984, 0.5857, 0.4712], ["O", 0.7752, 0.1789, 0.0587], ["Be", 0.3949, 0.8724, 0.5124], ["Be", 0.1542, 0.5208, 0.9721], ["O", 0.6052, 0.3633, 0.5288], ["Be", 0.3811, 0.1866, 0.073], ["O", 0.3782, 0.2713, 0.1991], ["O", 0.4373, 0.0436, 0.7869], ["O", 0.193, 0.659, 0.9599], ["Be", 0.7001, 0.58, 0.7988], ["O", 0.1263, 0.9768, 0.473], ["O", 0.5232, 0.8173, 0.5358], ["Be", 0.525, 0.2414, 0.5208], ["Be", 0.5743, 0.461, 0.1941], ["Be", 0.9025, 0.2622, 0.0475], ["Be", 0.1294, 0.4264, 0.7436], ["Be", 0.3879, 0.3979, 0.2553], ["O", 0.2362, 0.1266, 0.108], ["O", 0.7763, 0.4385, 0.3406], ["O", 0.1921, 0.5869, 0.5427], ["Be", 0.3979, 0.1013, 0.6647], ["O", 0.0715, 0.5083, 0.1121], ["O", 0.1196, 0.1931, 0.5874], ["O", 0.3496, 0.9332, 0.3517], ["O", 0.4898, 0.4514, 0.3333], ["O", 0.6021, 0.6099, 0.2146], ["O", 0.3036, 0.841, 0.8887], ["Be", 0.2861, 0.6472, 0.2632], ["Be", 0.3013, 0.576, 0.6261], ["O", 0.6968, 0.9739, 0.6525], ["O", 0.1076, 0.9678, 0.9621], ["O", 0.7662, 0.1704, 0.3058], ["Be", 0.0251, 0.3957, 0.191], ["O", 0.4991, 0.4548, 0.0706], ["O", 0.8947, 0.0443, 0.4928], ["Be", 0.0618, 0.6654, 0.8896], ["O", 0.013, 0.7436, 0.1885], ["O", 0.9379, 0.8631, 0.6299], ["Be", 0.3339, 0.3752, 0.8843], ["Be", 0.9187, 0.25, 0.804], ["Be", 0.2007, 0.434, 0.1378], ["Be", 0.6281, 0.8982, 0.2724], ["Be", 0.2077, 0.9829, 0.3433], ["O", 0.6698, 0.9918, 0.1576], ["Be", 0.5283, 0.5704, 0.9685], ["Be", 0.2581, 0.207, 0.2399], ["O", 0.8768, 0.9655, 0.2205], ["Be", 0.6465, 0.8879, 0.5272], ["O", 0.2987, 0.5096, 0.2099], ["O", 0.8108, 0.4475, 0.5545], ["Be", 0.7414, 0.3106, 0.597], ["Be", 0.3875, 0.0682, 0.418], ["Be", 0.6918, 0.2939, 0.0468], ["Be", 0.5207, 0.3715, 0.9416], ["O", 0.265, 0.4352, 0.0019], ["O", 0.8255, 0.593, 0.1454], ["Be", 0.8006, 0.4609, 0.1926], ["Be", 0.2148, 0.7105, 0.4796], ["Be", 0.6011, 0.9902, 0.7791], ["O", 0.0735, 0.5032, 0.8504], ["Be", 0.4199, 0.9078, 0.8392], ["Be", 0.7296, 0.667, 0.2193], ["O", 0.1273, 0.9409, 0.2191], ["Be", 0.972, 0.6244, 0.1066], ["O", 0.9918, 0.5463, 0.3982], ["O", 0.1749, 0.9883, 0.7191], ["Be", 0.4961, 0.7036, 0.1659], ["O", 0.5147, 0.1432, 0.4172], ["Be", 0.7703, 0.3637, 0.8371], ["O", 0.9347, 0.6311, 0.9593], ["Be", 0.9312, 0.4924, 0.8884], ["O", 0.7759, 0.7953, 0.8017], ["Be", 0.3836, 0.8317, 0.2591], ["O", 0.1421, 0.3126, 0.1972], ["O", 0.0076, 0.1678, 0.044], ["O", 0.8195, 0.5061, 0.7848], ["Be", 0.4616, 0.5696, 0.7426], ["O", 0.4602, 0.0678, 0.0422], ["O", 0.0188, 0.1559, 0.806], ["Be", 0.9923, 0.8908, 0.2036], ["Be", 0.794, 0.6687, 0.0029]]}, "structure_after_r2scan": {"lattice_angstrom": [[11.017, -0.102, 0.119], [-0.102, 10.817, 0.006], [0.119, 0.006, 10.841]], "sites_fractional": [["Be", 0.821, 0.8734, 0.9115], ["Be", 0.5096, 0.4635, 0.4959], ["Be", 0.4951, 0.1226, 0.9086], ["O", 0.6769, 0.3678, 0.1686], ["O", 0.4196, 0.2599, 0.9365], ["O", 0.8044, 0.274, 0.7267], ["Be", 0.7661, 0.307, 0.2688], ["Be", 0.0316, 0.3009, 0.5513], ["O", 0.8975, 0.3461, 0.9198], ["Be", 0.0172, 0.6849, 0.3419], ["Be", 0.0103, 0.7571, 0.6876], ["O", 0.6631, 0.627, 0.9342], ["O", 0.4657, 0.4798, 0.8578], ["O", 0.1054, 0.7633, 0.7865], ["Be", 0.7885, 0.0659, 0.5837], ["O", 0.6578, 0.3495, 0.9241], ["O", 0.279, 0.7747, 0.1577], ["Be", 0.1389, 0.1198, 0.4706], ["Be", 0.6133, 0.6911, 0.5756], ["Be", 0.2245, 0.9413, 0.5841], ["Be", 0.3034, 0.7428, 0.0154], ["O", 0.511, 0.8529, 0.1876], ["Be", 0.1071, 0.1145, 0.7055], ["Be", 0.7937, 0.8544, 0.6763], ["Be", 0.6371, 0.7521, 0.8301], ["Be", 0.884, 0.7469, 0.5358], ["O", 0.735, 0.7951, 0.2667], ["Be", 0.7529, 0.0906, 0.9436], ["O", 0.7934, 0.8069, 0.033], ["Be", 0.3697, 0.5187, 0.0739], ["O", 0.2085, 0.1431, 0.3521], ["Be", 0.8923, 0.5083, 0.6541], ["O", 0.9486, 0.2946, 0.4393], ["Be", 0.6623, 0.1104, 0.4064], ["O", 0.412, 0.6935, 0.3143], ["Be", 0.8953, 0.4345, 0.4261], ["Be", 0.6983, 0.4689, 0.4672], ["O", 0.0343, 0.4227, 0.6312], ["Be", 0.3592, 0.351, 0.6592], ["Be", 0.7762, 0.8833, 0.1465], ["O", 0.6362, 0.0915, 0.8765], ["O", 0.3378, 0.6414, 0.7408], ["O", 0.4083, 0.4777, 0.6002], ["Be", 0.9982, 0.0685, 0.9284], ["Be", 0.1531, 0.7933, 0.2178], ["Be", 0.1712, 0.9146, 0.8406], ["O", 0.5992, 0.6335, 0.718], ["O", 0.7446, 0.7664, 0.5598], ["O", 0.8612, 0.0084, 0.9151], ["Be", 0.7801, 0.0889, 0.1838], ["O", 0.2744, 0.8062, 0.558], ["O", 0.8935, 0.3513, 0.1716], ["Be", 0.5396, 0.9789, 0.1109], ["O", 0.4278, 0.6585, 0.039], ["O", 0.6802, 0.9576, 0.4028], ["O", 0.9596, 0.6411, 0.6137], ["O", 0.7351, 0.1806, 0.5245], ["Be", 0.9867, 0.9349, 0.5045], ["Be", 0.863, 0.1754, 0.4302], ["O", 0.4219, 0.2318, 0.6245], ["Be", 0.8227, 0.8845, 0.3479], ["O", 0.5527, 0.8598, 0.8412], ["Be", 0.5191, 0.6006, 0.3466], ["Be", 0.1197, 0.2117, 0.091], ["O", 0.2572, 0.3695, 0.7586], ["Be", 0.1633, 0.0049, 0.0791], ["Be", 0.2507, 0.7189, 0.8201], ["O", 0.3697, 0.0069, 0.5575], ["O", 0.1679, 0.7127, 0.3447], ["O", 0.9355, 0.8064, 0.4084], ["Be", 0.0585, 0.5479, 0.5334], ["O", 0.5992, 0.5848, 0.4701], ["O", 0.7733, 0.1807, 0.0585], ["Be", 0.4031, 0.8605, 0.5521], ["Be", 0.1551, 0.5214, 0.9698], ["O", 0.6044, 0.3605, 0.5278], ["Be", 0.3781, 0.1857, 0.0744], ["O", 0.3708, 0.272, 0.2014], ["O", 0.4407, 0.0422, 0.7884], ["O", 0.1935, 0.6607, 0.9584], ["Be", 0.7019, 0.5785, 0.8011], ["O", 0.1279, 0.973, 0.4748], ["O", 0.5292, 0.8119, 0.5508], ["Be", 0.5228, 0.2398, 0.5204], ["Be", 0.571, 0.4605, 0.1939], ["Be", 0.901, 0.2629, 0.0465], ["Be", 0.1287, 0.424, 0.7428], ["Be", 0.3816, 0.3983, 0.259], ["O", 0.2323, 0.1311, 0.0975], ["O", 0.7763, 0.4387, 0.3417], ["O", 0.1957, 0.583, 0.5406], ["Be", 0.3974, 0.0964, 0.6668], ["O", 0.0702, 0.5116, 0.1115], ["O", 0.1148, 0.1951, 0.5849], ["O", 0.3454, 0.9549, 0.3307], ["O", 0.4839, 0.4514, 0.3358], ["O", 0.5974, 0.6111, 0.2141], ["O", 0.3045, 0.8431, 0.888], ["Be", 0.2856, 0.65, 0.2642], ["Be", 0.3032, 0.5731, 0.6244], ["O", 0.7028, 0.9725, 0.6554], ["O", 0.1039, 0.9679, 0.9577], ["O", 0.7685, 0.17, 0.306], ["Be", 0.0215, 0.3968, 0.1892], ["O", 0.4973, 0.4539, 0.0718], ["O", 0.8989, 0.0455, 0.491], ["Be", 0.0647, 0.6672, 0.8888], ["O", 0.0144, 0.743, 0.1881], ["O", 0.9395, 0.8638, 0.6315], ["Be", 0.3337, 0.3748, 0.8843], ["Be", 0.9185, 0.2493, 0.8025], ["Be", 0.1977, 0.4381, 0.1377], ["Be", 0.6295, 0.8962, 0.2749], ["Be", 0.2059, 0.9959, 0.3334], ["O", 0.6723, 0.9915, 0.1588], ["Be", 0.5286, 0.5696, 0.9701], ["Be", 0.2452, 0.2127, 0.2353], ["O", 0.878, 0.9641, 0.2191], ["Be", 0.6516, 0.8855, 0.5323], ["O", 0.2965, 0.511, 0.2113], ["O", 0.8092, 0.449, 0.5558], ["Be", 0.744, 0.3089, 0.5984], ["Be", 0.4102, 0.0487, 0.4205], ["Be", 0.6903, 0.295, 0.0472], ["Be", 0.5197, 0.3703, 0.9408], ["O", 0.2641, 0.4376, 0.0013], ["O", 0.8227, 0.5937, 0.1452], ["Be", 0.7992, 0.4611, 0.1928], ["Be", 0.2178, 0.7091, 0.4782], ["Be", 0.6067, 0.9886, 0.7813], ["O", 0.0749, 0.5032, 0.8495], ["Be", 0.424, 0.9079, 0.8441], ["Be", 0.7258, 0.6656, 0.2196], ["O", 0.126, 0.9418, 0.2131], ["Be", 0.9719, 0.6255, 0.106], ["O", 0.993, 0.5464, 0.3985], ["O", 0.1812, 0.9942, 0.716], ["Be", 0.4943, 0.7053, 0.1665], ["O", 0.5226, 0.1391, 0.4184], ["Be", 0.7716, 0.3633, 0.8378], ["O", 0.9363, 0.6323, 0.9585], ["Be", 0.9329, 0.4932, 0.8879], ["O", 0.776, 0.7933, 0.803], ["Be", 0.3819, 0.8397, 0.2578], ["O", 0.1362, 0.3154, 0.1908], ["O", 0.0041, 0.1685, 0.0421], ["O", 0.8209, 0.5072, 0.7862], ["Be", 0.4621, 0.5683, 0.7434], ["O", 0.462, 0.0689, 0.0467], ["O", 0.0177, 0.1565, 0.8038], ["Be", 0.9928, 0.8907, 0.1999], ["Be", 0.7952, 0.6668, 0.0038]]}, "run_times": ["r²SCAN and HSE06 on the channel's crystal in our DFT code (8 atoms): 8 s on 16 vCPUs (Intel Xeon).", "melt, quench and vibrations of the glass with PET-MAD, 6 runs (152 atoms): 3,662 to 5,825 s each on 4 vCPUs (AMD EPYC).", "r²SCAN relaxation of the glass in our DFT code, 6 runs (152 atoms): 61 to 230 s each on 16 vCPUs (AMD EPYC, Intel Xeon).", "levels of the glass in our DFT code, once with HSE06 and twice with dielectric-dependent PBE0, 6 runs (152 atoms): 126 to 235 s each on 16 vCPUs (AMD EPYC, Intel Xeon).", "melt and quench of the insulator on the channel with PET-MAD, 10 runs (322 atoms): 1,888 to 2,488 s each on 16 vCPUs (AMD EPYC).", "r²SCAN relaxation of the stack in our DFT code, 10 runs (418 atoms): 136 to 324 s each on 16 vCPUs (AMD EPYC)."]}